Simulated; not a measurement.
{"formula": "CrMnFeAl", "space_group": "R3m", "property": "magnetocrystalline anisotropy and orbital moments", "method": {"name": "r²SCAN with spin–orbit coupling, in the projected form, by second variation, summed by tetrahedra", "program": "dft", "known_error": "On 20 ferromagnetic metals in our tests, given their measured structures and orders, it had the measured easy direction for 16 and the anisotropy constant within a factor of two for 10, but another order can reverse its sign. r²SCAN has no unique form for spins that can tilt. On 60 random magnets with small cells, in the DFT code but with smearing, older PAW data and coarser k-meshes, the spin–orbit part in its multicollinear form, which we trust less, differed from the projected form's by a median of 21%, and had the other sign for 6. In the projected form, second variation came within 10% of self-consistent runs for 56 of the 58 of those that had both."}, "notes": ["These values belong to the calculated collinear order, which may well not be the real one, and another order would have others.", "In the calculated order, spins are opposed in all of the Cr–Fe pairs at 2.32 Å and in all of the Cr–Mn pairs at 2.52 Å. The real crystal's pattern can be another.", "The remaining notes are on the crystal's structure and ground state.", "r²SCAN puts the magnetic metals Cr, Fe and Co too low in energy beside many of their compounds, so one that has been made can seem unstable, most of all where that element is among its competing phases.", "r²SCAN can give a metal moments that are too large, or that the real one lacks, and can choose the wrong order."], "caution": "The crystal's structure or ground state is in some doubt; see the notes after the results.", "values": {"anisotropy_constant_MJ_per_m3": 0.26, "anisotropy_energy_meV_per_magnetic_atom": 0.028, "easy_axis": "c", "direction_is_clear_of_the_k_point_error": true, "orbital_moments_μB": {"spins along c": {"Cr": -0.005, "Mn": 0.015, "Fe": 0.052}, "spins along a": {"Cr": -0.017, "Mn": 0.015, "Fe": 0.046}}}, "structure": {"cell": {"a": 4.186, "c": 10.203}, "sites": [["Cr", "3a", 0, 0, 0], ["Mn", "3a", 0, 0, 0.2636], ["Fe", "3a", 0, 0, 0.7729], ["Al", "3a", 0, 0, 0.5136]], "relaxed_in": "r²SCAN", "starting_structure": "a calculated one from the Open Quantum Materials Database"}, "ground_state": {"method": "r²SCAN", "program": "dft", "energy_above_hull_meV_per_atom": 160, "magnetic_order": "antiferromagnetic"}, "notes_on_the_results": {"notes": ["Spin–orbit coupling is added to the collinear state by second variation. In r²SCAN the spin moments within atomic spheres are Cr ±1.99, Mn ±3.15, Fe ±2.47 μB. The magnetic atoms are taken to be those of Cr, Mn and Fe.", "The easy axis is c. Spins at right angles to it, along a, cost 0.0283 meV per magnetic atom more, so K = 0.264 MJ/m³, to within about 0.003 from the k-points and how they are summed.", "In meV per magnetic atom, the energy along a less that along c is made of +0.053 from spin–orbit coupling in second variation with smearing, +0.000 from removing the smearing and −0.024 from the dipolar fields between the atoms (without a sample's shape). Half the change in each element's spin–orbit energy is Cr −0.011, Mn +0.023, Fe +0.039, Al +0.000. That splits what two elements cause together equally between them, and would add up to the first part if second order were exact.", "Orbital moments are means over a site's atoms, projected on orthogonalised (Löwdin) atomic orbitals, in second variation, and positive where parallel to the atom's spin.", "The dipolar part is summed over the spin density of the run without spin–orbit coupling. It leaves out each atom's field on itself, taking an atom to be all the points that lie nearest to it. With touching spheres as the atoms, it would be −0.025 meV per magnetic atom, in place of −0.024.", "In its projected form, r²SCAN sees the spin density only along the direction that is being tested, so a tilt of the spins away from that direction has no exchange field.", "The finest k-mesh has 3,136 points. The directions' energies are summed on it by tetrahedra, which have no smearing but converge more slowly with the k-mesh. The density, the spin and orbital moments and the elements' shares have a Gaussian smearing of 0.1 eV. The PAW data and the cutoff, of 561 eV, are the defaults of the DFT code.", "The anisotropy is for 0 K, and includes the dipolar energy. We haven't tested the orbital moments against measurements. The anisotropy belongs to the distorted crystal, and can be quite different in space group F-43m, with which the relaxation began.", "The remaining notes are on the crystal's structure and ground state.", "The crystal's relaxation began in space group F-43m with 4 atoms in the primitive cell, and didn't keep that symmetry.", "Against the structure on which the magnetic orders were first compared, the lowest one's relaxation strains the crystal by up to 1.5% and shifts atoms by up to 0.13 Å."]}, "run_times": {"this_property": ["r²SCAN single point (8 atoms, 392 k-points, spin-polarised): 15 s on 4 vCPUs (Intel Xeon).", "NumPy and SciPy, dipolar sum over the spin density: 2 s on 4 vCPUs (Intel Xeon).", "r²SCAN single point with force-theorem magnetic anisotropy, continued from the converged state, 2 runs (8 atoms, 392 k-points, spin-polarised): 53 s and 2.8 min (3,136-point k-mesh for the non-self-consistent bands) on 4 vCPUs (Intel Xeon).", "Together these used 16 vCPU-minutes."]}}